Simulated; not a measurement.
{"formula": "Hf3CoAl3Si2", "space_group": "P-62m", "property": "Bader charges", "method": {"name": "r²SCAN, with Bader's analysis of the density", "program": "our DFT code", "known_error": "In our tests on over 100 crystals, our DFT code's and VASP's mean charges of an element differed by 0.01 e in the median, and by about 0.3 e at most, in perchlorates, where our DFT code's match a calculation with all the electrons."}, "notes": ["A Bader charge is not an oxidation state: in a salt it's usually smaller, and in an alloy it also counts how the atoms share the space.", "Our own script averages the atoms' charges, and gives any maximum of the density on a bond between two like atoms of a non-metal or metalloid to those atoms.", "Electrons between the atoms, as in an electride, count as an atom's unless the density has a maximum there.", "The values leave out spin–orbit coupling.", "The remaining notes are on the crystal's structure and ground state.", "r²SCAN puts the magnetic metals Cr, Fe and Co too low in energy beside many of their compounds, so one that has been made can seem unstable, most of all where that element is among its competing phases.", "r²SCAN can give a metal moments that are too large, or that the real one lacks, and can choose the wrong order."], "values": {"mean_charges_e": {"Hf": 1.39, "Co": -3.47, "Al": 1.45, "Si": -2.52}, "mean_basin_volumes_Å3": {"Hf": 14.6, "Co": 24.8, "Al": 8.3, "Si": 25.1}}, "structure": {"cell": {"a": 6.585, "c": 3.829}, "sites": [["Hf", "3f", 0.3965, 0, 0], ["Co", "1a", 0, 0, 0], ["Al", "3g", 0.7616, 0, 0.5], ["Si", "2d", "1/3", "2/3", 0.5]], "relaxed_in": "r²SCAN", "starting_structure": "a calculated one from the Alexandria database"}, "ground_state": {"method": "r²SCAN", "program": "our DFT code", "energy_above_hull_meV_per_atom": 42, "magnetic_order": "ferromagnetic"}, "run_times": {"this_property": ["Our DFT code, r²SCAN single point with Bader charges (9 atoms, 832 k-points, spin-polarised): 2.5 min on 4 vCPUs (AMD EPYC)."]}}